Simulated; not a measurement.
{"formula": "TaNb2Ir3", "space_group": "P4/mmm", "property": "orbital make-up of the electronic states", "method": {"name": "r²SCAN, with Löwdin's projections of the states", "program": "our DFT code", "known_error": "In our tests on 61 crystals, our DFT code and VASP agreed within 0.05 eV on a centre and 1 point on a share nine times in ten, but another choice of orbitals often changes a share by 10 to 60% of itself, and typically moves a centre by 0.1 eV, or by 0.3 for an early metal's d and 0.7 for a metal's p."}, "notes": ["Our DFT code projects the states on free atoms' orbitals, made orthogonal by Löwdin's method, and our own script averages over energy, so counts and shares are approximate.", "A shell's centre is the mean energy of the middle 80% of its filled states, over all its element's atoms, and its marks are the means around their 10% and 90% points. Its count includes its share of the bonds, so a formally empty shell has one too.", "Energies are from the Fermi level, and states are counted down to −12 eV, or −17 for Ta 5d and Nb 4d. A shell may have gaps between its marks, so its centre is a mean and needn't be a level. Weight in a distant band can pull a mark far out, and the centre too.", "Densities of states are of both spins, and are converged to about 5%, except beside narrow peaks and in dips. Those at the Fermi level are averaged over about 0.1 eV, so beside a steep edge they take in its tail.", "The rest of the states lies in shells that aren't named, such as most elements' outer s, or in no orbital, as between the atoms. Most metals' empty p shells aren't projected on, so their neighbours' counts and shares take in part of that weight.", "These states are calculated without spin–orbit coupling, which would split Ir 5d and Ta 5d."], "values": {"filled_shells": {"Ta 5d": {"electrons_per_atom": 3.9, "centre_eV": -3.05, "lower_mark_eV": -5.8, "upper_mark_eV": -0.4}, "Nb 4d": {"electrons_per_atom": 4.2, "centre_eV": -2.68, "lower_mark_eV": -5.4, "upper_mark_eV": -0.4}, "Ir 5d": {"electrons_per_atom": 7.9, "centre_eV": -3.29, "lower_mark_eV": -5.3, "upper_mark_eV": -1.1}}, "states_at_the_fermi_level_per_eV_per_atom": 0.73, "mean_states_per_eV_per_atom_in_ranges_from_the_fermi_level": {"−1.5 to 0 eV": 0.93, "−0.3 to 0 eV": 0.8, "0 to 0.3 eV": 0.72, "0 to 1.5 eV": 0.52}, "shares_at_the_fermi_level_percent": {"Nb 4d": 41, "Ir 5d": 27, "Ta 5d": 20, "the rest": 12}, "states_at_the_fermi_level_per_eV_per_atom_of_its_element": {"Ta 5d": 0.88, "Nb 4d": 0.91, "Ir 5d": 0.39}}, "structure": {"cell": {"a": 2.865, "c": 11.581}, "sites": [["Ta", "1a", 0, 0, 0], ["Nb", "2g", 0, 0, 0.3334], ["Ir", "1d", 0.5, 0.5, 0.5], ["Ir", "2h", 0.5, 0.5, 0.164]], "relaxed_in": "r²SCAN", "starting_structure": "a calculated one from the Alexandria database"}, "ground_state": {"method": "r²SCAN", "program": "our DFT code", "energy_above_hull_meV_per_atom": 14, "magnetic_order": "none"}, "notes_on_the_results": {"notes": ["Within 1.5 eV of the Fermi level the density of states, per eV and atom and averaged over about 0.1 eV, is highest (1.15) at −0.65 eV. Within 1.5 eV of the Fermi level it is lowest (0.34) at +1.15 eV."]}, "run_times": {"this_property": ["Our DFT code, r²SCAN single point with density of states (6 atoms, 432 k-points, 3,174-point k-mesh for the density of states): 35 s on 4 vCPUs (AMD EPYC)."]}}